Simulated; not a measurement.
{"formula": "Ga2SbOCl7", "space_group": "P2_1/m", "property": "band gap", "method": {"name": "HSE06, without phonons or spin–orbit coupling, but for the values that name the coupling", "program": "dft", "known_error": "In our tests on crystals of molecules or rare-gas atoms, HSE06's gap was 2 to 4.6 eV narrower than our G₀W₀'s and 3.8 narrower than one measured band gap, though 0.3 above one edge of absorption."}, "notes": ["HSE06's band edges were sought on its k-mesh, at points where the ground state's bands lie at or near their edges, and where its own levels pointed to a narrower gap. So a place that symmetry doesn't fix is usually taken from those bands, and is only rough.", "The change that spin–orbit coupling makes to the gap is from HSE06 made self-consistent with it.", "Coordinates of k are in the reciprocal axes of the conventional cell."], "values": {"band_gap_eV": 5.0, "gap_type": "indirect", "valence_top_at": "Γ", "conduction_bottom_at": "near k = (0.27, 0, −0.1)", "least_direct_gap_eV": 5.04, "least_direct_gap_at": "near k = (0.14, 0, −0.01)", "band_gap_with_spin_orbit_eV": 4.92, "least_direct_gap_with_spin_orbit_eV": 4.96}, "structure": {"cell": {"a": 6.653, "b": 14.335, "c": 6.856, "beta": 117.08}, "sites": [["Ga", "4f", 0.1723, 0.1304, 0.0055], ["Sb", "2e", 0.3099, 0.25, 0.6731], ["O", "2e", 0.2153, 0.25, 0.9181], ["Cl", "2e", 0.9391, 0.25, 0.3964], ["Cl", "4f", 0.1758, 0.6077, 0.0791], ["Cl", "4f", 0.264, 0.0673, 0.7581], ["Cl", "4f", 0.4159, 0.1145, 0.3425]], "relaxed_in": "r²SCAN+rVV10", "starting_structure": "a calculated one from the Materials Cloud three-dimensional crystals database, as copied in the data set Massive Atomic Diversity"}, "ground_state": {"method": "r²SCAN+rVV10", "program": "dft", "energy_above_hull_meV_per_atom": 2, "band_gap_eV": 4.28, "band_gap_with_spin_orbit_eV": 4.2, "magnetic_order": "none"}, "notes_on_the_results": {"notes": ["At their nearest, the two edges' k-points lie 0.25 Å⁻¹ apart."]}, "run_times": {"this_property": ["HSE06 single point with band energies, 2 runs (22 atoms, 10 k-points): 19 s (bands at 2 k-points) and 25 s (bands at 8 k-points) on 16 vCPUs (AMD EPYC).", "HSE06+SOC single point with band energies (22 atoms, 10 k-points, bands at 2 k-points): 73 s on 32 vCPUs (AMD EPYC).", "Together these used 51 vCPU-minutes."]}}